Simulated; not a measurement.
{"formula": "ZrAgAuZn", "space_group": "F-43m", "property": "plasma frequency and Fermi velocity", "method": {"name": "r²SCAN", "program": "The DFT code and BoltzTraP2 26.3.1", "known_error": "In our tests on 28 metals, its plasma frequencies missed the measured ones by 13% in the median and were mostly too high, most of all in the magnets Fe and FeSn, at 1.7 and 2.6 times the measured."}, "notes": ["BoltzTraP2 interpolated the bands from 104 irreducible k-points. The sums over the Fermi surface are at 300 K, without spin–orbit coupling. The plasma frequency is Drude's, unscreened. All electrons are taken to have one mean free path λ, which isn't calculated. Correlations that make electrons heavier are left out."], "values": {"plasma_frequency_eV": 4.35, "rms_fermi_velocity_1e5_m_per_s": 6.18, "resistivity_times_mean_free_path_1e-16_ohm_m2": 16.5}, "structure": {"cell": {"a": 6.559}, "sites": [["Zr", "4a", 0, 0, 0], ["Ag", "4c", 0.25, 0.25, 0.25], ["Au", "4d", 0.75, 0.75, 0.75], ["Zn", "4b", 0.5, 0.5, 0.5]], "relaxed_in": "r²SCAN", "starting_structure": "a calculated one from the Alexandria database"}, "ground_state": {"method": "r²SCAN", "program": "dft", "energy_above_hull_meV_per_atom": 82, "magnetic_order": "none"}, "notes_on_the_results": {"notes": ["On their own k-mesh, these sums have 0.33 states per eV and atom at the Fermi level."]}, "run_times": {"this_property": ["r²SCAN single point with band energies, 3 runs (4 atoms, 9×9×9 k-mesh): from 10 s (bands at 104 k-points) to 22 s (bands at 320 k-points) on 4 vCPUs (Intel Xeon), summing to 46 s.", "BoltzTraP2, band interpolation and Boltzmann transport, 2 runs (4 atoms, 3 bands): 6 s (45 irreducible k-points) and 6 s (104 irreducible k-points) on 4 vCPUs (AMD EPYC).", "Together these used 3.9 vCPU-minutes."]}}